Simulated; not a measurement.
{"formula": "BaSrZn2Ge2", "space_group": "P-3m1", "property": "Bader charges", "method": {"name": "r²SCAN, with Bader's analysis of the density", "program": "our DFT code", "known_error": "In our tests on over 100 crystals, our DFT code's and VASP's mean charges of an element differed by 0.01 e in the median, and by about 0.3 e at most, in perchlorates, where our DFT code's match a calculation with all the electrons."}, "notes": ["A Bader charge is not an oxidation state: in a salt it's usually smaller, and in an alloy it also counts how the atoms share the space.", "Our own script averages the atoms' charges, and gives any maximum of the density on a bond between two like atoms of a non-metal or metalloid to those atoms.", "Electrons between the atoms, as in an electride, count as an atom's unless the density has a maximum there."], "structure": {"cell": {"a": 4.38, "c": 9.38}, "sites": [["Ba", "1a", 0, 0, 0], ["Sr", "1b", 0, 0, 0.5], ["Zn", "2d", "1/3", "2/3", 0.2637], ["Ge", "2d", "1/3", "2/3", 0.7394]], "relaxed_in": "r²SCAN", "starting_structure": "a calculated one from the Open Quantum Materials Database"}, "values": {"mean_charges_e": {"Ba": 1.26, "Sr": 1.4, "Zn": -0.11, "Ge": -1.22}, "mean_basin_volumes_Å3": {"Ba": 28.6, "Sr": 20.1, "Zn": 21.2, "Ge": 32.4}}, "ground_state": {"method": "r²SCAN", "program": "our DFT code", "energy_above_hull_meV_per_atom": 0, "magnetic_order": "none"}, "run_times": {"this_property": ["Our DFT code, r²SCAN single point with Bader charges (6 atoms, 576 k-points): 14 s on 4 vCPUs (AMD EPYC)."]}}